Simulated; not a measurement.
{"formula": "CuMg30VO32", "space_group": "Pmmm", "property": "relaxed structure and formation energy", "method": {"name": "r²SCAN+U (U = 1 eV on V)", "program": "dft", "known_error": "On oxides and halides with a U in our tests, it missed measured formation enthalpies by 0.03 eV per atom and volumes by 1% on average. Its competing phases and elements may have used any of our builds. Put on one zero, their energies agreed within 0.13 meV per atom in nine of ten, but about one magnetic run in fifty ended in another state."}, "notes": ["A learned potential took the relaxation's first steps, and DFT finished it. No distortion of lower symmetry was looked for, except any that an order of spins or orbitals brings, so the crystal may be unstable against one.", "The hull is built from a list of measured and predicted phases of these elements, in the same method. Most of those were relaxed by a learned potential and then loosely by DFT, which in a few left the potential's cell as it was.", "The energies of the metals with a U, and of O₂, F₂ and Cl₂, each have a shift that is fitted to measured formation enthalpies.", "A label such as Mg1 counts that element's sites, in the structure's order.", "The formation energy is relative to fcc Cu, hcp Mg, V's fitted energy and O₂'s fitted energy.", "r²SCAN binds monovalent Cu in oxides too weakly against divalent Cu and the metal, by about 0.1 eV for each Cu atom in our test against measurement. So it makes Cu₂O unstable against CuO and Cu, though the real one is stable.", "In our tests on oxides, the gap in r²SCAN with a U missed measured ones by 0.5 eV on average, and was about as often too wide as too narrow.", "r²SCAN+U can choose the wrong magnetic order, or give one to a crystal that really has none.", "With a U, an order of the d orbitals can distort a crystal far more than it really does."], "caution": "Some of these results are doubtful; see the notes after them.", "structure": {"cell": {"a": 8.412, "b": 8.428, "c": 8.436}, "sites": [["Cu", "1a", 0, 0, 0], ["Mg", "1b", 0.5, 0, 0], ["Mg", "1d", 0.5, 0, 0.5], ["Mg", "1e", 0, 0.5, 0], ["Mg", "1f", 0.5, 0.5, 0], ["Mg", "1g", 0, 0.5, 0.5], ["Mg", "1h", 0.5, 0.5, 0.5], ["Mg", "4u", 0, 0.2502, 0.2461], ["Mg", "4v", 0.5, 0.25, 0.249], ["Mg", "4w", 0.2501, 0, 0.2447], ["Mg", "4x", 0.2498, 0.5, 0.2488], ["Mg", "4y", 0.2481, 0.2484, 0], ["Mg", "4z", 0.2503, 0.2518, 0.5], ["V", "1c", 0, 0, 0.5], ["O", "2i", 0.261, 0, 0], ["O", "2j", 0.2444, 0, 0.5], ["O", "2k", 0.2515, 0.5, 0], ["O", "2l", 0.2502, 0.5, 0.5], ["O", "2m", 0, 0.2608, 0], ["O", "2n", 0, 0.2501, 0.5], ["O", "2o", 0.5, 0.2512, 0], ["O", "2p", 0.5, 0.2489, 0.5], ["O", "2q", 0, 0, 0.2676], ["O", "2r", 0, 0.5, 0.2524], ["O", "2s", 0.5, 0, 0.2536], ["O", "2t", 0.5, 0.5, 0.2512], ["O", "8A", 0.2494, 0.249, 0.2505]], "relaxed_in": "r²SCAN+U (U = 1 eV on V)", "before_relaxation": {"source": "a calculated one from the Materials Project", "space_group": "P4/mmm", "cell": {"a": 8.497, "c": 8.515}, "sites": [["Cu", "1a", 0, 0, 0], ["Mg", "1c", 0.5, 0.5, 0], ["Mg", "1d", 0.5, 0.5, 0.5], ["Mg", "2e", 0, 0.5, 0.5], ["Mg", "2f", 0, 0.5, 0], ["Mg", "4j", 0.2487, 0.2487, 0], ["Mg", "4k", 0.2511, 0.2511, 0.5], ["Mg", "8s", 0.25, 0, 0.2468], ["Mg", "8t", 0.2499, 0.5, 0.2493], ["V", "1b", 0, 0, 0.5], ["O", "2g", 0, 0, 0.2615], ["O", "2h", 0.5, 0.5, 0.2506], ["O", "4i", 0, 0.5, 0.2512], ["O", "4l", 0.2573, 0, 0], ["O", "4m", 0.2507, 0, 0.5], ["O", "4n", 0.2507, 0.5, 0], ["O", "4o", 0.2501, 0.5, 0.5], ["O", "8r", 0.2495, 0.2495, 0.2505]]}}, "values": {"formation_energy_eV_per_atom": -2.946, "energy_above_hull_meV_per_atom": 30, "band_gap_eV": 0.21, "density_g_per_cm3": 3.76, "volume_Å3_per_atom": 9.34, "magnetic_order": "ferromagnetic", "kind_of_order_is_decided_in_this_method": false, "net_moment_μB_per_formula_unit": 2.0, "dimensions_of_bonding": 3, "is_polar": false, "nearest_neighbours_Å": {"V–O": 1.96, "Mg–O": 2.01, "Cu–O": 2.2}, "neighbours": {"Cu": "6 O (4 at 2.20 and 2 at 2.26 Å) [CuO₆ octahedron]", "Mg1, Mg2, Mg3, Mg4, Mg5, Mg6, Mg7, Mg8, Mg9, Mg10, Mg11 and Mg12": "6 O at 2.01 to 2.15 Å [MgO₆ octahedron, angles 83 to 98°]", "V": "6 O (2 at 1.96, 2 at 2.06 and 2 at 2.11 Å) [VO₆ octahedron]", "O1 and O5": "5 Mg at 2.01 to 2.10 Å and 1 Cu at 2.20 Å", "O2 and O6": "1 V at 2.06 to 2.11 Å and 5 Mg at 2.11 to 2.15 Å", "O3, O4, O7, O8, O10, O11, O12 and O13": "6 Mg at 2.08 to 2.14 Å", "O9": "1 V at 1.96 Å, 4 Mg (2 at 2.11 and 2 at 2.12 Å) and 1 Cu at 2.26 Å"}, "shortest_distances_of_other_pairs_Å": {"Mg–Mg": 2.94, "Cu–Mg": 2.95, "Mg–V": 2.99}, "lowest_mixture_of_other_formulas": [{"formula": "MgO", "space_group": "Fm-3m", "share_of_atoms": 0.906, "formation_energy_eV_per_atom": -3.047, "structure_is_from": "the Materials Project"}, {"formula": "MgVO3", "space_group": "Cmcm", "share_of_atoms": 0.078, "formation_energy_eV_per_atom": -2.749, "structure_is_from": "the Materials Project"}, {"formula": "Cu", "share_of_atoms": 0.016}], "energy_above_that_mixture_meV_per_atom": 30}, "notes_on_the_results": {"notes": ["The crystal's structure is within 0.1 Å of space group P4/mmm.", "The crystal's relaxation began in space group P4/mmm with 64 atoms in the primitive cell, and didn't keep that symmetry.", "Through its 6 O, Cu shares edges with 12 Mg, and corners with 4 Mg and 2 V. Through its 6 O, each Mg shares edges with 0 to 1 Cu, 10 to 12 Mg and 0 to 1 V, and corners with 0 to 2 Cu, 4 to 6 Mg (Mg–O–Mg 170 to 180°) and 0 to 2 V. Through its 6 O, V shares edges with 12 Mg, and corners with 2 Cu and 4 Mg.", "No other structure of this formula was found to lie lower.", "The magnetic order is undecided, since the lowest states are too close to rank with confidence. The spins lie 8.4 Å or more apart and hardly couple, so they would be paramagnetic at all but the lowest temperatures.", "Occupations of the d shells' natural orbitals, out of 1 for each spin, with U = 1 eV on V: V, majority 1.00 × 2, 0.30, 0.21, 0.16 and minority 0.24, 0.19, 0.11, 0.09, 0.08.", "The electrons with a U may settle in several states, and this is the lowest that a search found in this cell. The orbitals with a U have less symmetry than the starting structure, and the atoms were free to follow.", "Whether the band gap is direct is left open, since the calculated cell is nearly 32 copies of a smaller one, whose bands it folds together."]}, "run_times": {"relaxation_and_ground_state": ["The learned potential PET-OMat, first guess at the structure, which DFT may not use (64 atoms): 11 s on 4 vCPUs (AMD EPYC).", "r²SCAN+U single point (64 atoms, 3×3×3 k-mesh, spin-polarised): 29 s on 16 vCPUs (AMD EPYC).", "r²SCAN+U search for the lowest filling of the orbitals, 2 runs (64 atoms, 4 k-points, spin-polarised, light settings): 10 to 12 min each on 16 vCPUs.", "r²SCAN+U search for the lowest filling of the orbitals (64 atoms, 4 k-points, spin-polarised, light settings): 73 s on 4 vCPUs (Intel Xeon).", "r²SCAN+U single point, 23 runs: from 8 s (64 atoms, 3×3×3 k-mesh, light settings) to 1.9 min (128 atoms, 18 k-points, spin-polarised, light settings) on 16 vCPUs, summing to 15 min.", "r²SCAN+U relaxation, 4 runs (64 atoms, spin-polarised): from 30 s (36 k-points, 5 steps) to 85 s (96 k-points, 2 steps) on 16 vCPUs, summing to 4.3 min.", "r²SCAN+U single point with band energies, 2 runs (64 atoms, 96 k-points, spin-polarised): 2.0 min (bands at 32 k-points) and 3.4 min (bands at 74 k-points) on 16 vCPUs (Intel Xeon).", "Together these used 13 vCPU-hours."]}}